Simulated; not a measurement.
{"property": "XPS core-level shifts at a defect", "host": "4H-SiC", "formula": "SiC", "space_group": "P6_3mc", "defect": "S on a site of C next to an interstitial F", "symbol": "S_C–F_i(+1)", "charge": 1, "series": ["Core-level shifts of F in 4H-SiC", "Core-level shifts of S in 4H-SiC", "Core-level shifts of the host's atoms around a guest on a site of C next to an interstitial F in 4H-SiC"], "method": "Every value is calculated by DFT, and not measured, in the plane-wave PAW program VASP 6.6.1. The cell has 160 sites, on a lattice from r²SCAN in our DFT code, with one mean-value k-point, a cutoff of 410 eV and the PAW files C, F, S_GW and Si_GW. The start is the lowest state of this charge in an earlier search of many sites, shapes and spins, in r²SCAN and HSE06. Its relaxation is in the meta-GGA r²SCAN, as a closed shell. That state's bonds, charges and core levels are used to choose at most three atoms, within 5.5 Å of the defect. On that structure, r²SCAN, the screened hybrid HSE06 and the GGA PBEsol give each one's binding energy as the difference of two total energies (ΔSCF), without and with a whole core hole. Its electron leaves the cell, the valence electrons relax, and the atoms and the other core electrons are held. The hole has no spin, and there is no spin–orbit coupling. Such an energy holds a constant of the PAW file, so only its shift is given, from a reference in the same supercell. Our own code aligns each cell with the perfect one by its far atoms' core levels, and takes out the potential of a charged defect's images, as Kumagai and Oba's point charges (Phys. Rev. B 89, 195205) in the crystal's calculated static permittivity. Bader charges are from critic2, with the smooth valence density summed in the whole density's basins, so they can differ from all-electron ones. The warm-ups start from neutral atoms' density, which in a charged cell draws a harmless warning from VASP's mixer (BRMIX).", "definitions": "A positive shift is to a higher binding energy. It's that between two peaks of one sample, with one Fermi level, in the limit of few defects. A defect that moves the Fermi level also moves all the peaks together, which isn't counted. A charged defect's own potential is counted, with no screening by free carriers or by a nearby defect of the other sign. The initial-state part is from the Kohn–Sham core level in the ground state, and the screening part is the rest, which is negative where the electrons screen the hole better than at the reference. The final state is the one that an SCF with a closed shell reached, and there are no satellites, widths or intensities. Few atoms lie beside a dilute defect, so a shift doesn't show that its peak could be seen. A small v is a vacancy.", "lab_check": "This method missed its lab check, whose mark was a mean miss of 25%. On 36 shifts of a host's atom with one or two known bonds changed, r²SCAN's mean miss was 0.63 eV, or 56% of the measured shifts' mean size (59% in HSE06 and 52% in PBEsol). Of the 34 that were measured at 0.3 eV or more, it gave 33 the right sign and 1 almost no shift, but it gave the smaller shift of Si–H in silicon the wrong sign. All are lines of O, C, Si, Ge or As, so no metal's line was checked, and none was measured at a lone defect in a bulk crystal. They are of the same bond at a surface, at an interface or in a film, where its strain, screening and charge differ. Our shift was too large in 13 of the 14 where our defect was charged (mostly O–H), and too small in 15 of the 22 where it was neutral. On 6 shifts between two forms of a guest, mostly in heavily doped or implanted samples, r²SCAN's mean miss was 2.55 eV (89%), with every sign right. Most of that miss is from two shifts in SiO₂ between forms of opposite charge, which it made about 2.5 times too large.", "known_error": "In our tests in r²SCAN, a cell about twice as large moved 35 shifts at 16 charged defects by a mean 0.02 eV (1.5% of their mean size) and at most 0.08, and 12 shifts at 6 neutral ones by a mean 0.04 eV (6%) and at most 0.15, at a deep defect in silicon. A cutoff of 600 eV with harder PAW files for the light elements moved 20 shifts by a mean 0.01 eV (0.7%). Like atoms' core levels in the perfect cells differ by up to 0.04 eV, and mostly by under 0.01, so a shift of under 0.1 eV means little. Searching 61 defects again, with three times the random moves, found a lower state at 7 of their 183 stable charges (4%).", "notes": ["In our tests on a few gas molecules, the frozen core of this PAW file for S made S 2p shifts about 6% larger than all-electron ΔSCF's in PySCF.", "In our tests on a few gas molecules, the frozen core of this PAW file for Si made Si 2p shifts about 10% larger than all-electron ΔSCF's in PySCF with bonds to F or Cl, and about 20% with bonds to O."], "lines": [{"line": "F 1s", "atom": "F1", "which": "the defect's own F", "neighbours_in_r²SCAN": "3 Si at 1.91 to 1.93 Å, 1 S at 2.23 Å and 5 C at 2.29 to 2.35 Å", "Bader_charge_in_r²SCAN_e": -0.95, "against": "the line of F_C(+1) in the same crystal", "shift_eV": {"r²SCAN": -2.08, "HSE06": -2.11, "PBEsol": -1.9}, "agreement_between_methods": "The three methods agree on the sign. They span 0.21 eV, or 10% of their mean size.", "parts_in_r²SCAN_eV": {"initial_state": -2.0, "screening": -0.08}, "alignment_and_images_included_in_r²SCAN_eV": 0.12, "reference_sites_in_r²SCAN": [{"neighbours": "2 Si at 1.79 to 1.80 Å", "Bader_charge_e": -0.99}]}, {"line": "S 2p", "atom": "S2", "which": "the defect's own S", "neighbours_in_r²SCAN": "4 Si at 2.10 to 2.25 Å and 1 F at 2.23 Å", "Bader_charge_in_r²SCAN_e": -1.54, "against": "the line of S_C(+2) in the same crystal", "shift_eV": {"r²SCAN": -0.62, "HSE06": -0.62, "PBEsol": -0.59}, "agreement_between_methods": "The three methods agree on the sign. They span 0.03 eV, or 5% of their mean size.", "parts_in_r²SCAN_eV": {"initial_state": -0.6, "screening": -0.02}, "alignment_and_images_included_in_r²SCAN_eV": -0.3, "reference_sites_in_r²SCAN": [{"neighbours": "4 Si at 2.18 to 2.19 Å", "Bader_charge_e": -1.59}]}, {"line": "Si 2p", "atom": "Si3", "which": "the Si whose bonds the defect changes most, or one of several such, which is on or near a site of its own, 1.9 Å from the nearest part of the defect", "neighbours_in_r²SCAN": "3 C at 1.87 to 1.88 Å, 1 F at 1.91 Å and 1 S at 2.25 Å", "Bader_charge_in_r²SCAN_e": 2.74, "against": "the line of Si on the same kind of site in the perfect crystal", "shift_eV": {"r²SCAN": 1.1, "HSE06": 1.14, "PBEsol": 1.02}, "shift_from_the_mean_line_of_all_its_sites_eV": {"r²SCAN": 1.12, "HSE06": 1.16, "PBEsol": 1.05}, "agreement_between_methods": "The three methods agree on the sign. They span 0.12 eV, or 11% of their mean size.", "parts_in_r²SCAN_eV": {"initial_state": 1.13, "screening": -0.03}, "alignment_and_images_included_in_r²SCAN_eV": 0.45, "reference_sites_in_r²SCAN": [{"share": 0.5, "neighbours": "4 C at 1.88 to 1.89 Å", "Bader_charge_e": 2.74, "shift_from_the_mean_eV": -0.02}, {"is_this_atom's": true, "share": 0.5, "neighbours": "4 C at 1.89 to 1.90 Å", "Bader_charge_e": 2.73, "shift_from_the_mean_eV": 0.02}]}], "structure_in_r²SCAN": {"shape": "One F lies between the sites, with 3 Si at 1.91 to 1.93 Å, 1 S at 2.23 Å and 5 C at 2.29 to 2.35 Å. One S lies on a 4-fold site of C, with 4 Si at 2.10 to 2.25 Å and 1 F at 2.23 Å. Those two atoms are 2.23 Å apart. The site of C that holds S is of kind 1 of 2, which has 4 Si at 1.88 to 1.90 Å in the perfect crystal.", "largest_force_eV_per_Å": 0.03, "triplet_above_the_closed_shell_at_this_structure_and_k_point_eV": 2.86, "nearest_and_most_shifted_atoms": {"columns": "atom, x, y and z (Å from the defect's middle), Bader charge (e), and initial-state shift (eV; C 1s, F 1s, S 2p and Si 2p) from its own site in the perfect crystal, or for one of the defect's own atoms from its reference", "rows": ["F1 0.790 0.456 -0.642 -0.95 -2.00", "S2 -0.790 -0.456 0.642 -1.54 -0.60", "Si3 -0.646 -0.373 -1.598 +2.74 +1.13", "Si4 0.855 2.258 -1.335 +2.76 +0.55", "Si5 2.384 -0.388 -1.336 +2.76 +0.56", "Si6 -2.510 -1.448 1.332 +2.74 +0.88", "Si7 1.093 -1.417 1.297 +2.70 +1.02", "Si8 -0.681 1.655 1.297 +2.70 +1.02", "C9 0.876 2.370 0.612 -2.66 +0.41", "C10 2.490 -0.426 0.612 -2.66 +0.42", "C11 -0.749 1.444 -2.060 -2.70 +0.09", "C12 0.875 -1.369 -2.061 -2.69 +0.10", "C13 2.446 1.413 -2.001 -2.69 -0.06", "Si14 2.411 1.393 1.216 +2.72 +0.46", "C15 -2.255 -3.103 0.574 -2.72 +0.63", "C16 -2.264 -1.305 3.146 -2.74 +0.58", "C17 -3.816 -0.402 0.574 -2.72 +0.62", "C18 0.867 -1.294 3.121 -2.73 +0.64", "C19 -0.689 1.401 3.121 -2.73 +0.64"]}, "references": {"F_C(+1)": "One F lies 0.86 Å from a 4-fold site of C, with 2 Si at 1.79 to 1.80 Å. The site of C that holds F is of kind 2 of 2, which has 4 Si at 1.89 Å in the perfect crystal.", "S_C(+2)": "One S lies on a 4-fold site of C, with 4 Si at 2.18 to 2.19 Å. The site of C that holds S is of kind 1 of 2, which has 4 Si at 1.88 to 1.90 Å in the perfect crystal."}, "primitive_cell_Å": ["3.0779 0.0000 0.0000", "-1.5390 2.6655 0.0000", "0.0000 0.0000 10.0772"], "supercell_matrix": [[0, 4, 0], [2, -1, -1], [-5, -2, 0]], "nearest_image_Å": 12.3}, "run_times": ["r²SCAN relaxation in VASP, with core levels and a triplet's single point, 3 runs (160 to 161 atoms): 292 to 634 s each on 16 vCPUs (AMD EPYC).", "r²SCAN relaxation of the perfect cell in VASP, with core levels and Bader charges (160 atoms): 369 s on 16 vCPUs (AMD EPYC).", "r²SCAN single point in VASP, and its Bader charges in critic2, 4 runs (160 to 161 atoms): 179 to 278 s each on 16 vCPUs (AMD EPYC).", "r²SCAN single points without a core hole and with each, in VASP, from a semilocal warm-up, 5 runs (160 to 161 atoms): 341 to 771 s each on 16 vCPUs (AMD EPYC).", "HSE06 single point without a core hole, in VASP, from a semilocal warm-up, 4 runs (160 to 161 atoms): 336 to 710 s each on 16 vCPUs (AMD EPYC, Intel Xeon).", "HSE06 single point with a core hole, in VASP, from a semilocal warm-up, 9 runs (160 to 161 atoms): 397 to 820 s each on 16 vCPUs (AMD EPYC, Intel Xeon).", "PBEsol single points without a core hole and with each, in VASP, from a semilocal warm-up, 5 runs (160 to 161 atoms): 191 to 573 s each on 16 vCPUs (AMD EPYC, Intel Xeon).", "PBEsol single point without a core hole, in VASP, from a semilocal warm-up (160 atoms): 72 s on 16 vCPUs (AMD EPYC)."]}